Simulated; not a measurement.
{"formula": "BAsSe4", "space_group": "I-4", "property": "orbital make-up of the electronic states", "method": {"name": "r²SCAN+rVV10, with Löwdin's projections of the states", "program": "our DFT code", "known_error": "In our tests on 61 crystals, our DFT code and VASP agreed within 0.05 eV on a centre and 1 point on a share nine times in ten, but another choice of orbitals often changes a share by 10 to 60% of itself, and typically moves a centre by 0.1 eV, or by 0.3 for an early metal's d and 0.7 for a metal's p."}, "notes": ["Our DFT code projects the states on free atoms' orbitals, made orthogonal by Löwdin's method, and our own script averages over energy, so counts and shares are approximate.", "A shell's centre is the mean energy of the middle 80% of its filled states, over all its element's atoms, and its marks are the means around their 10% and 90% points. Its count includes its share of the bonds, so a formally empty shell has one too.", "Energies are from the valence-band top, and states are counted down to −17 eV. A shell may have gaps between its marks, so its centre is a mean and needn't be a level. Weight in a distant band can pull a mark far out, and the centre too.", "The shares of the highest filled and the lowest empty state are means over any states that are degenerate with them. Those within 0.3 eV can differ, since a flatter band nearby can outweigh that state.", "The rest of the states lies in shells that aren't named, such as most elements' outer s, or in no orbital, as between the atoms.", "These states are calculated without spin–orbit coupling, which would split Se 4p."], "caution": "The crystal's structure or ground state is in some doubt; see the notes after the results.", "values": {"filled_shells": {"B 2p": {"electrons_per_atom": 2.4, "centre_eV": null, "lower_mark_eV": null, "upper_mark_eV": -2.4}, "As 4s": {"electrons_per_atom": 1.6, "centre_eV": -12.47, "lower_mark_eV": -15.6, "upper_mark_eV": -7.9}, "As 4p": {"electrons_per_atom": 2.9, "centre_eV": null, "lower_mark_eV": null, "upper_mark_eV": -2.5}, "Se 4p": {"electrons_per_atom": 4.2, "centre_eV": -2.78, "lower_mark_eV": -6.8, "upper_mark_eV": -0.6}}, "shares_within_0.3_eV_of_the_valence_band_top_percent": {"Se 4p": 96, "As 4p": 1, "B 2p": 1, "the rest": 2}, "shares_within_0.3_eV_of_the_conduction_band_bottom_percent": {"Se 4p": 73, "As 4s": 23, "As 4p": 1, "the rest": 3}, "shares_of_the_highest_filled_state_percent": {"Se 4p": 98, "the rest": 2}, "shares_of_the_lowest_empty_state_percent": {"Se 4p": 73, "As 4s": 24, "the rest": 3}}, "structure": {"cell": {"a": 5.698, "c": 8.806}, "sites": [["B", "2a", 0, 0, 0], ["As", "2c", 0, 0.5, 0.25], ["Se", "8g", 0.2236, 0.2208, 0.113]], "relaxed_in": "r²SCAN+rVV10", "starting_structure": "a calculated one from the Open Quantum Materials Database"}, "ground_state": {"method": "r²SCAN+rVV10", "program": "our DFT code", "energy_above_hull_meV_per_atom": 69, "magnetic_order": "none"}, "notes_on_the_results": {"notes": ["Part of B 2p lies far down, among the s bands, which pull its lower mark down to −13.6 eV, and can pull its centre too, which comes out at −6.26 eV, so neither is given as a value.", "Part of As 4p lies far down, among the s bands, which pull its lower mark down to −13.4 eV, and can pull its centre too, which comes out at −5.68 eV, so neither is given as a value.", "The remaining notes are on the crystal's structure and ground state.", "At its size, the gap in r²SCAN+rVV10 is typically 20 to 40% too narrow, by our tests, and can be under half the real one."]}, "run_times": {"this_property": ["Our DFT code, r²SCAN+rVV10 single point with density of states (6 atoms, 7×7×7 k-mesh, 13×13×13 k-mesh for the density of states): 23 s on 16 vCPUs (AMD EPYC)."]}}